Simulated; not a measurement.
{"formula": "Nb5VW2", "space_group": "I4/mmm", "property": "orbital make-up of the electronic states", "method": {"name": "r²SCAN, with Löwdin's projections of the states", "program": "our DFT code", "known_error": "In our tests on 61 crystals, our DFT code and VASP agreed within 0.05 eV on a centre and 1 point on a share nine times in ten, but another choice of orbitals often changes a share by 10 to 60% of itself, and typically moves a centre by 0.1 eV, or by 0.3 for an early metal's d and 0.7 for a metal's p."}, "notes": ["Our DFT code projects the states on free atoms' orbitals, made orthogonal by Löwdin's method, and our own script averages over energy, so counts and shares are approximate.", "A shell's centre is the mean energy of the middle 80% of its filled states, over all its element's atoms, and its marks are the means around their 10% and 90% points. Its count includes its share of the bonds, so a formally empty shell has one too.", "Energies are from the Fermi level, and states are counted down to −17 eV. A shell may have gaps between its marks, so its centre is a mean and needn't be a level. Weight in a distant band can pull a mark far out, and the centre too.", "Densities of states are of both spins, and are converged to about 5%, except beside narrow peaks and in dips. Those at the Fermi level are averaged over about 0.1 eV, so beside a steep edge they take in its tail.", "The rest of the states lies in shells that aren't named, such as most elements' outer s, or in no orbital, as between the atoms. Most metals' empty p shells aren't projected on, so their neighbours' counts and shares take in part of that weight.", "These states are calculated without spin–orbit coupling, which would split W 5d.", "The remaining notes are on the crystal's structure and ground state.", "A non-collinear magnetic order, of which none was calculated, may be lower.", "r²SCAN can give a metal moments that are too large, or that the real one lacks, and can choose the wrong order."], "caution": "The crystal's structure or ground state is in some doubt; see the notes after the results.", "structure": {"cell": {"a": 4.578, "c": 12.957}, "sites": [["Nb", "2a", 0, 0, 0], ["Nb", "8g", 0, 0.5, 0.1269], ["V", "2b", 0, 0, 0.5], ["W", "4e", 0, 0, 0.251]], "relaxed_in": "r²SCAN", "starting_structure": "a calculated one from the Alexandria database"}, "values": {"filled_shells": {"Nb 4d": {"electrons_per_atom": 4.3, "centre_eV": -1.87, "lower_mark_eV": -3.7, "upper_mark_eV": -0.4}, "V 3d": {"electrons_per_atom": 3.8, "centre_eV": -1.29, "lower_mark_eV": -2.9, "upper_mark_eV": -0.3}, "W 5d": {"electrons_per_atom": 4.9, "centre_eV": -2.03, "lower_mark_eV": -3.7, "upper_mark_eV": -0.4}}, "states_at_the_fermi_level_per_eV_per_atom": 1.05, "mean_states_per_eV_per_atom_in_ranges_from_the_fermi_level": {"−1.5 to 0 eV": 1.35, "−0.3 to 0 eV": 1.21, "0 to 0.3 eV": 0.85, "0 to 1.5 eV": 0.57}, "shares_at_the_fermi_level_percent": {"Nb 4d": 50, "W 5d": 21, "V 3d": 14, "the rest": 15}, "states_at_the_fermi_level_per_eV_per_atom_of_its_element": {"Nb 4d": 0.84, "V 3d": 1.22, "W 5d": 0.88}}, "ground_state": {"method": "r²SCAN", "program": "our DFT code", "energy_above_hull_meV_per_atom": 54, "magnetic_order": "antiferromagnetic"}, "notes_on_the_results": {"notes": ["Within 1.5 eV of the Fermi level the density of states, per eV and atom and averaged over about 0.1 eV, is highest (1.70) at −0.55 eV. It stays above half of that from −2.18 to +0.18 eV, which reaches beyond those 1.5 eV. Within 1.5 eV of the Fermi level it is lowest (0.47) at +1.05 eV.", "The remaining notes are on the crystal's structure and ground state.", "In its magnetic order, a distortion strains the crystal by up to 0.4%, which is averaged out in the structure that is given."]}, "run_times": {"this_property": ["Our DFT code, r²SCAN single point with density of states (16 atoms, 256 k-points, 1,800-point k-mesh for the density of states, spin-polarised): 5.7 min on 16 vCPUs (AMD EPYC)."]}}